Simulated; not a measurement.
{"formula": "Y2WO6", "space_group": "P2_12_12_1", "property": "band gap under pressure", "method": {"name": "r²SCAN, from cells of slightly less and more volume with the shape and atoms relaxed, at 0 K", "program": "dft", "known_error": "In our tests of r²SCAN on nine mostly stiff crystals without moments, the gap's dE/d ln V was on average 1.0 eV from the measured one and its dE/dP 7 meV per GPa, though a soft crystal's error per GPa can be many times that."}, "notes": ["The slopes leave out spin–orbit coupling, which can change them.", "The remaining notes are on the crystal's structure and ground state.", "A real form can lie above another if it is made at high pressure or temperature. DFT can also misrank two forms, as r²SCAN puts rutile above anatase, and hcp Co above bcc.", "In a wide-gap oxide of Ti, V, Nb, Ta, Mo or W, the gap in r²SCAN is typically 0 to 15% below the measured edge of absorption, by our tests."], "caution": "Some of these results are doubtful; see the notes after them.", "values": {"gap_slope_with_pressure_meV_per_GPa": null, "gap_slope_with_log_volume_eV": null, "least_direct_gap_slope_with_log_volume_eV": null, "hydrostatic_bulk_modulus_GPa": null}, "structure": {"cell": {"a": 5.231, "b": 8.58, "c": 20.807}, "sites": [["Y", "4a", 0.0083, 0.2478, 0.3006], ["Y", "4a", 0.0397, 0.7447, 0.932], ["Y", "4a", 0.0426, 0.0859, 0.0652], ["Y", "4a", 0.0886, 0.1041, 0.8347], ["W", "4a", 0.0142, 0.4773, 0.811], ["W", "4a", 0.0674, 0.4812, 0.0569], ["O", "4a", 0.1228, 0.8266, 0.6331], ["O", "4a", 0.1025, 0.8171, 0.4014], ["O", "4a", 0.179, 0.6218, 0.753], ["O", "4a", 0.1786, 0.1092, 0.3804], ["O", "4a", 0.1851, 0.0456, 0.502], ["O", "4a", 0.2074, 0.4517, 0.6212], ["O", "4a", 0.2139, 0.3793, 0.5025], ["O", "4a", 0.2081, 0.1263, 0.6407], ["O", "4a", 0.2262, 0.3181, 0.7784], ["O", "4a", 0.2407, 0.3249, 0.016], ["O", "4a", 0.2279, 0.4455, 0.3711], ["O", "4a", 0.2456, 0.0283, 0.2503]], "relaxed_in": "r²SCAN", "starting_structure": "a measured one from the Crystallography Open Database"}, "ground_state": {"method": "r²SCAN", "program": "dft", "energy_above_hull_meV_per_atom": 25, "band_gap_eV": 3.74, "band_gap_with_spin_orbit_eV": 3.68, "magnetic_order": "none"}, "notes_on_the_results": {"notes": ["Under pressure the cell's shape doesn't follow smoothly, so the numbers that follow may be far off, and don't count as results. With 2% less and more volume (steps of 0.02 in ln V), and the shape and atoms relaxed, the pressure changes by +2.71 and −1.17 GPa, which is a bulk modulus of 96.9 GPa. Each 1% of volume changes a by 0.23%, b by 0.50% and c by 0.27%. The r²SCAN gap changes by +15 meV when squeezed and by +25 meV when stretched. Those make no single slope. The squeezed side alone gives a dE/d ln V of −0.73 eV and the stretched side 1.27, and neither counts as a result. The least direct gap changes by +12 meV when squeezed and by +19 meV when stretched. Those make no single slope. The squeezed side alone gives a dE/d ln V of −0.61 eV and the stretched side 0.95, and neither counts as a result.", "Its elastic constants didn't settle whether the structure is mechanically stable, and these results are for it with its symmetry kept.", "The remaining notes are on the crystal's structure and ground state.", "The crystal lies 25 meV per atom above another structure of this formula, one from the Materials Project in space group P2/c."]}, "run_times": {"this_property": ["r²SCAN relaxation in a fixed cell, 8 runs (72 atoms, 48 k-points): from 2.0 min (3 steps) to 4.8 min (9 steps) on 16 vCPUs (AMD EPYC), summing to 27 min.", "r²SCAN single point with band energies, 3 runs (72 atoms, 12 k-points, bands at 32 k-points): 55 to 60 s each on 16 vCPUs (AMD EPYC), summing to 2.9 min.", "Together these used 8.0 vCPU-hours."]}}